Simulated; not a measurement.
{"formula": "Tb2RhSi3", "space_group": "P6_3/mmc", "property": "optical response and colour of a metal", "method": {"name": "r²SCAN", "program": "our DFT code", "known_error": "In our tests on 21 metals, its reflectance near 633 nm missed the measured one by 4 percentage points in the median, but by 19 to 28 in copper, TiN and AuAl₂, and in an earlier test by 38 in VN."}, "notes": ["The spectrum is that of independent particles, without local fields or spin–orbit coupling. The free electrons' damping isn't calculated, but taken as 0.1 eV. The transitions between bands are smeared by 0.1 eV, and their lifetimes, which would smooth peaks and dips, are left out.", "A reflectance is a flat surface's at normal incidence, and the colour is that of its mirror reflection in daylight. They and ε are means over polarisations. The film is free-standing and has that mean ε, and the sunlight is AM1.5G. The sphere is far smaller than the wavelength, and a value for a range is a mean over photon energy.", "The 4f electrons of Tb are held in the core, so every transition from or to them is missing.", "The lowest plasmon is taken as the first energy at which ε₁ rises through zero with an ε₂ under 2, or under 5 if that zero is sharp. The strongest peak of energy loss can lie far higher. Over 8 eV ε₁ often grazes zero, so the plasmon can be many eV wide, and another zero could have counted. Its energy hasn't been tested against measurement.", "The remaining notes are on the crystal's structure and ground state.", "Tb is calculated as trivalent, with its 4f electrons held in the core, so their moment and levels are left out. Its PAW file is pslibrary's, regenerated with an added f projector that was set by agreement with VASP."], "values": {"unscreened_plasma_energy_of_free_electrons_eV": 2.87, "polarisation_of_plasmon_and_onset": "none, as they are those of the mean ε", "lowest_plasmon_eV": 16.19, "interband_onset_eV": null, "reflectance_percent": {"450 nm": 45, "550 nm": 49, "633 nm": 51, "650 nm": 51}, "permittivity_at_633_nm": {"ε1": 2.2, "ε2": 22}, "interband_ε2": {"0.5 eV": 32, "0.75 eV": 36, "1 eV": 21, "1.25 eV": 17, "1.5 eV": 20, "2 eV": 21, "3 eV": 13, "5 eV": 9.5}, "colour_CIELAB": {"L*": 75, "a*": 2, "b*": 4, "C*": 5}, "sunlight_absorbed_by_an_opaque_piece_percent": 48, "daylight_through_a_10_nm_film_percent": 26, "width_of_hyperbolic_range_eV": 0.0, "absorption_of_a_small_sphere_in_water_um2_per_um3": {"400 to 700 nm": 15, "700 to 1350 nm": 5.6}, "mean_interband_ε2_from_800_to_2500_nm": 25}, "structure": {"cell": {"a": 8.147, "c": 7.971}, "sites": [["Tb", "2b", 0, 0, 0.25], ["Tb", "6h", 0.493, 0.986, 0.25], ["Rh", "4f", "1/3", "2/3", 0.5284], ["Si", "12k", 0.1671, 0.3342, 0.0003]], "relaxed_in": "r²SCAN", "starting_structure": "a calculated one from the Materials Project"}, "ground_state": {"method": "r²SCAN", "program": "our DFT code", "energy_above_hull_meV_per_atom": 0, "magnetic_order_without_4f_moments": "none"}, "notes_on_the_results": {"notes": ["The free electrons' plasma energy is 2.87 eV (2.8 across c and 2.9 along c). The mean ε₁ first rises through zero at 0.61 eV, but with an ε₂ of 36 that is too damped to count as a plasmon. The lowest zero that is sharp, or has little loss, is the plasmon at 16.19 eV.", "Up to 8 eV, the mean ε₂ of the transitions between bands has a local peak of 25 at 1.7 eV. It is already over 1 at 0.3 eV, the lowest energy that is looked at, so no onset is given. A clear window, in which it stays under 1 just above the plasmon, is looked for only where the plasmon lies under 5 eV.", "At 633 nm, by axis, ε is 1.5 + 28i across c and 3.4 + 9.7i along c. Depending on the polarisation, it reflects 58% across c and 37% along c, a contrast of 21 points.", "The absorption of a small sphere of it in water has no strong, clear peak between 0.5 and 5 eV, but rises to 49 μm² per μm³ by 5 eV. The sphere's plasmon needs ε₁ near −3.5 and a small ε₂.", "From 3.68 eV to 6.00 eV, ε₁ is negative for one polarisation and positive for another, and that is the widest of several such stretches. But to count as hyperbolic it has to be larger in size than ε₂ in both, and no such range is 0.05 eV wide. Within that stretch it comes nearest at 4.60 eV, where ε is −2.2 + 10i across c and 2.0 + 8.2i along c."]}, "run_times": {"this_property": ["Our DFT code, r²SCAN single point with independent-particle optics (24 atoms, 162 k-points, 192 empty bands): 85 min on 4 vCPUs (AMD EPYC)."]}}